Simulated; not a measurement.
{"material": "amorphous Si₆₄N₂₂H₁₄ at 2.447 g/cm³", "family": "covalent amorphous films", "design": {"base": "Si", "second": "H", "second_percent": 14, "third": "N", "third_percent": 22, "fourth": null, "fourth_percent": 0, "packing": 99}, "nominal_atomic_percent": {"H": 14.0, "N": 22.0, "Si": 64.0}, "method": "One cell of this glass, which learned potentials quenched from the melt and DFT then relaxed. One cell's values scatter about the glass's. Springs hindered gas molecules from forming while it was hot, and where there is Si they also hinder any O from bonding to C or H. The density is an input. So fast a quench leaves far more dangling bonds than a real film has, and the composition may really crystallise or unmix. VASP then calculated the cells in r²SCAN+rVV10 at one k-point, without spin. A cell counts as relaxed if no force is over 0.15 eV/Å. A learned potential proposes how the ions follow a strain or a field, and directions in which it slides are pinned. That can leave one cell's modulus a fifth too high. The moduli are Voigt's averages, an upper bound. Neighbours are counted within 0.4 Å of the sum of their covalent radii but not across four-membered rings, and their means are over the atoms other than hydrogen. The mean bond length averages each kind of bond's median, and leaves out bonds to hydrogen. The formation energy is from the elements' crystals and molecules, whose runs had their own cutoff and k-meshes, with no correction. The electrons' responses are plain r²SCAN's. The spectrum is of independent electrons on a finer mesh, with the empty bands raised by HSE06's shift. The index is at 633 nm, from ε∞ in a finite field, with that spectrum's dispersion. A defect's absorption can pull a cell's index below √ε∞.", "check_against_measurements": {"summary": "Against measurements on deposited films, at their measured densities, this method's mean error, and its root-mean-square error in a change, were: Young's modulus 15% high and 31% (9 cases, and 4 with no value); index 31% high and 76% (10 cases, and 7 with no value); dielectric constant κ 4% low and 23% (13 cases, and 1 with no value). Over amorphous materials of all sorts, they were 1% high and 2% for 50 bond lengths, and 1% high and 13% for 53 coordination numbers. The index did no better than predicting no change. No formation energy or thermal conductivity was compared.", "properties": {"Young's modulus": {"bar": "missed, with an error in a change of 31%, against a bar of 22% and 143% for predicting no change", "least_change_taken_as_resolved": "37%"}, "dielectric constant κ": {"bar": "missed, with an error in a change of 23%, against a bar of 15% and 40% for predicting no change", "least_change_taken_as_resolved": "27%"}, "mean bond length": {"bar": "missed, with an error in a change of 2.7% among films, against a bar of 2% and 22% for predicting no change", "least_change_taken_as_resolved": "4%"}, "mean coordination number": {"bar": "missed, with an error in a change of 13% (15% among films), against a bar of 10% and 69% for predicting no change", "least_change_taken_as_resolved": "17%"}}, "failed": {"refractive index": "an error in a change of 76%, against a bar of 3.5% and 18% for predicting no change"}}, "atoms_in_the_cell": {"H": 15, "N": 25, "Si": 72}, "density_g_per_cm3": 2.447, "youngs_modulus_gpa": 128.575, "mean_coordination": 3.763, "mean_bond_length_angstrom": 2.097, "formation_energy_ev_per_atom": -0.243, "pressure_gpa": 0.935, "bulk_modulus_gpa": 89.241, "shear_modulus_gpa": 51.027, "failures": [], "structure_from_the_learned_potential": {"cubic_cell_side_angstrom": 11.745, "positions_angstrom": {"H": [[9.181, 11.461, 4.447], [8.506, 1.56, 11.121], [6.123, 3.331, 7.499], [1.427, 9.401, 5.151], [7.798, 4.604, 5.07], [8.73, 3.529, 2.133], [11.586, 11.437, 0.079], [7.879, 9.824, 1.814], [1.051, 11.329, 1.445], [4.376, 10.118, 5.872], [10.849, 0.769, 2.238], [10.826, 5.047, 0.833], [10.025, 9.681, 4.149], [9.456, 11.41, 1.368], [2.801, 0.454, 2.26]], "N": [[5.083, 7.804, 5.38], [3.957, 2.288, 0.932], [4.47, 9.525, 0.936], [8.101, 0.062, 6.788], [11.499, 7.723, 3.288], [2.26, 9.89, 11.059], [6.624, 2.796, 0.72], [11.235, 4.957, 3.49], [5.568, 2.854, 3.158], [2.337, 7.283, 4.669], [6.826, 5.174, 2.482], [7.579, 7.448, 4.166], [1.897, 8.898, 2.06], [4.28, 7.367, 2.654], [6.78, 0.523, 4.152], [1.837, 6.12, 2.277], [6.701, 7.688, 1.367], [4.489, 5.264, 4.249], [4.948, 3.907, 10.493], [5.417, 0.255, 1.865], [3.18, 7.269, 0.104], [9.24, 6.552, 2.146], [4.233, 4.872, 1.415], [5.888, 9.573, 3.301], [7.188, 9.881, 5.564]], "Si": [[0.215, 2.272, 4.941], [9.878, 4.054, 9.83], [3.271, 5.337, 7.387], [1.448, 7.564, 3.116], [1.679, 1.428, 9.986], [6.532, 3.229, 10.763], [6.618, 6.23, 8.233], [10.381, 3.418, 3.709], [2.874, 8.924, 0.618], [1.701, 3.668, 10.85], [0.873, 3.039, 1.156], [2.256, 3.041, 4.112], [4.73, 5.202, 9.344], [10.15, 11.178, 9.158], [8.524, 3.296, 5.112], [1.695, 10.794, 4.695], [0.122, 3.329, 6.972], [7.628, 8.071, 9.658], [1.089, 4.651, 2.811], [9.848, 6.143, 0.547], [0.24, 5.236, 9.778], [7.568, 6.744, 2.565], [5.538, 11.285, 3.437], [6.443, 8.666, 4.669], [4.982, 11.091, 0.438], [9.487, 3.272, 7.468], [6.857, 11.079, 10.774], [3.827, 4.162, 5.446], [1.857, 7.242, 6.365], [5.359, 8.568, 2.027], [6.543, 2.204, 4.473], [10.603, 2.156, 1.766], [4.043, 6.943, 4.299], [0.947, 9.185, 10.105], [5.338, 2.721, 6.382], [0.844, 5.468, 7.489], [8.727, 5.614, 7.286], [3.382, 6.334, 1.545], [11.382, 0.605, 10.677], [6.07, 9.925, 8.841], [8.85, 9.873, 10.666], [4.351, 7.157, 10.528], [9.677, 7.243, 8.788], [5.256, 4.58, 2.862], [4.093, 8.673, 8.655], [9.837, 2.21, 11.321], [3.842, 3.793, 0.088], [8.057, 5.14, 11.041], [7.605, 4.078, 1.37], [5.464, 1.964, 1.668], [1.583, 1.558, 7.646], [8.941, 7.009, 5.277], [9.235, 9.945, 1.242], [3.179, 11.436, 10.663], [7.76, 10.1, 7.193], [1.758, 9.052, 7.932], [3.881, 11.314, 5.138], [7.884, 11.426, 5.132], [3.794, 1.111, 6.909], [10.768, 9.294, 2.92], [11.382, 10.197, 7.39], [6.693, 1.272, 9.5], [4.719, 0.144, 8.801], [9.662, 8.675, 6.923], [2.657, 1.906, 2.042], [6.589, 7.079, 11.452], [4.858, 7.223, 7.007], [10.375, 6.44, 3.495], [1.016, 10.366, 2.544], [0.338, 0.253, 6.103], [8.629, 1.049, 8.1], [11.226, 7.31, 10.627]]}}, "structure_relaxed_by_dft": {"cubic_cell_side_angstrom": 11.745, "positions_angstrom": {"H": [[9.192, 11.429, 4.448], [8.527, 1.525, 11.103], [6.117, 3.334, 7.525], [1.451, 9.409, 5.14], [7.849, 4.599, 5.001], [8.819, 3.61, 2.099], [11.525, 11.449, 0.147], [7.88, 9.764, 1.743], [1.108, 11.327, 1.429], [4.334, 10.175, 5.954], [10.958, 0.724, 2.252], [10.892, 5.003, 0.892], [9.983, 9.658, 4.052], [9.41, 11.434, 1.37], [2.799, 0.478, 2.315]], "N": [[5.05, 7.811, 5.389], [3.986, 2.274, 0.927], [4.488, 9.519, 0.953], [8.081, 0.008, 6.814], [11.483, 7.72, 3.254], [2.318, 9.909, 11.073], [6.649, 2.783, 0.747], [11.221, 4.94, 3.48], [5.563, 2.838, 3.175], [2.316, 7.249, 4.661], [6.832, 5.154, 2.484], [7.561, 7.424, 4.159], [1.896, 8.886, 2.048], [4.273, 7.362, 2.661], [6.772, 0.499, 4.184], [1.831, 6.11, 2.264], [6.699, 7.669, 1.374], [4.489, 5.26, 4.246], [5.014, 3.946, 10.507], [5.43, 0.239, 1.889], [3.209, 7.267, 0.115], [9.248, 6.534, 2.131], [4.238, 4.862, 1.423], [5.876, 9.56, 3.315], [7.183, 9.846, 5.573]], "Si": [[0.222, 2.272, 4.927], [9.943, 4.023, 9.827], [3.281, 5.342, 7.386], [1.438, 7.556, 3.106], [1.668, 1.403, 10.006], [6.578, 3.217, 10.794], [6.637, 6.364, 8.252], [10.39, 3.378, 3.657], [2.899, 8.92, 0.62], [1.746, 3.63, 10.868], [0.88, 3.034, 1.163], [2.267, 3.067, 4.118], [4.765, 5.245, 9.354], [10.131, 11.253, 9.105], [8.549, 3.267, 5.06], [1.696, 10.799, 4.66], [0.05, 3.343, 6.956], [7.884, 7.981, 9.734], [1.088, 4.643, 2.81], [9.943, 6.102, 0.558], [0.305, 5.193, 9.84], [7.575, 6.724, 2.556], [5.527, 11.269, 3.466], [6.429, 8.645, 4.672], [4.993, 11.086, 0.454], [9.406, 3.265, 7.411], [6.773, 11.056, 10.702], [3.84, 4.161, 5.457], [1.836, 7.233, 6.361], [5.364, 8.551, 2.036], [6.569, 2.197, 4.474], [10.625, 2.085, 1.74], [4.026, 6.932, 4.299], [0.84, 9.399, 10.203], [5.356, 2.736, 6.387], [0.842, 5.453, 7.507], [8.709, 5.58, 7.278], [3.383, 6.324, 1.551], [11.389, 0.542, 10.675], [5.851, 10.099, 8.757], [8.814, 9.968, 10.591], [4.368, 7.189, 10.538], [9.827, 7.142, 8.794], [5.262, 4.564, 2.867], [3.978, 8.704, 8.671], [9.853, 2.188, 11.308], [3.88, 3.785, 0.09], [8.072, 5.153, 11.058], [7.634, 4.079, 1.375], [5.485, 1.95, 1.688], [1.505, 1.593, 7.662], [8.907, 6.981, 5.294], [9.224, 9.967, 1.169], [3.191, 11.482, 10.711], [7.654, 10.071, 7.231], [1.6, 8.981, 7.99], [3.867, 11.341, 5.146], [7.895, 11.399, 5.149], [3.707, 1.206, 6.867], [10.753, 9.283, 2.84], [11.294, 10.202, 7.323], [6.688, 1.3, 9.474], [4.636, 0.325, 8.787], [9.584, 8.636, 6.98], [2.678, 1.922, 2.054], [6.629, 7.117, 11.437], [4.823, 7.283, 7.037], [10.364, 6.429, 3.5], [1.013, 10.35, 2.515], [0.34, 0.246, 6.07], [8.601, 1.078, 8.074], [11.367, 7.293, 10.653]]}}, "run_times": ["melt and quenches on learned NEPs in LAMMPS, and an anneal on PET-MAD-S 1.6, 6 runs (111 to 112 atoms): 6,137 to 6,366 s each on 4 vCPUs (AMD EPYC).", "r²SCAN+rVV10 relaxation in VASP, 6 runs (111 to 112 atoms): 428 to 1,588 s each on 16 vCPUs (AMD EPYC, Intel Xeon).", "r²SCAN response to a field in VASP, 3 runs (111 atoms): 1,666 to 2,311 s each on 16 vCPUs (AMD EPYC).", "r²SCAN+rVV10 force constants in VASP, 3 runs (111 atoms): 417 to 959 s each on 16 vCPUs (AMD EPYC, Intel Xeon).", "r²SCAN+rVV10 elastic constants in VASP, 6 runs (111 to 112 atoms): 674 to 1,329 s each on 16 vCPUs (AMD EPYC, Intel Xeon).", "HSE06 levels in VASP, 4 runs (111 atoms): 94 to 150 s each on 16 vCPUs (AMD EPYC, Intel Xeon).", "r²SCAN optical spectrum in VASP, 4 runs (111 atoms): 573 to 745 s each on 16 vCPUs (AMD EPYC).", "r²SCAN response to a field in VASP, with no result: 54 s on 16 vCPUs (Intel Xeon)."]}